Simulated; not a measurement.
{"formula": "Ca3VN3", "space_group": "Cmcm", "property": "band gap", "method": {"name": "HSE06, without phonons or spin–orbit coupling, but for the values that name the coupling", "program": "dft", "known_error": "In our tests on 150 semiconductors to which it gave 1 to 4 eV, HSE06 missed the measured gap by 0.3 eV on average, and was up to about 1 eV too narrow in ionic ones."}, "notes": ["Coordinates of k are in the reciprocal axes of the conventional cell."], "structure": {"cell": {"a": 8.489, "b": 10.33, "c": 5.053}, "sites": [["Ca", "4c", 0, 0.1082, 0.25], ["Ca", "8g", 0.2139, 0.3848, 0.25], ["V", "4c", 0, 0.6973, 0.25], ["N", "4c", 0, 0.8728, 0.25], ["N", "8g", 0.1928, 0.6241, 0.25]], "relaxed_in": "r²SCAN", "starting_structure": "a measured one from the Crystallography Open Database"}, "values": {"band_gap_eV": 1.89, "gap_type": "direct", "valence_top_at": "zone-boundary point k = (0, 0, 0.5)", "conduction_bottom_at": "zone-boundary point k = (0, 0, 0.5)", "least_direct_gap_eV": 1.89, "band_gap_with_spin_orbit_eV": 1.89}, "ground_state": {"method": "r²SCAN", "program": "dft", "energy_above_hull_meV_per_atom": 0, "band_gap_eV": 1.06, "magnetic_order": "none"}, "notes_on_the_results": {"notes": ["Spin–orbit coupling doesn't change the gap in r²SCAN on this structure, and so is taken not to change HSE06's."]}, "run_times": {"this_property": ["HSE06 single point with band energies (14 atoms, 64 k-points, bands at 2 k-points): 94 s on 16 vCPUs (Intel Xeon).", "r²SCAN+SOC single point with band energies (14 atoms, 48 k-points, with a search for the band edges): 4.0 min on 16 vCPUs (AMD EPYC).", "Together these used 89 vCPU-minutes.", "Of these, the runs added for a study of the band edges with spin–orbit coupling used 63 vCPU-minutes."]}}